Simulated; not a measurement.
{"formula": "Cu3Ag", "space_group": "C2/m", "property": "electric field gradients and quadrupole couplings", "method": {"name": "r²SCAN", "program": "dft", "known_error": "In our tests on 74 crystals, 83 quadrupole couplings of various elements lay typically 10% from the measured ones, and within 25% four times in five, though small ones can be far off."}, "caution": "Some of these results are doubtful; see the notes after them.", "values": {"sites": null}, "structure": {"cell": {"a": 8.676, "b": 2.678, "c": 4.563, "beta": 101.41}, "sites": [["Cu", "2a", 0, 0, 0], ["Cu", "4i", 0.2565, 0, 0.7666], ["Ag", "2d", 0, 0.5, 0.5]], "relaxed_in": "r²SCAN", "starting_structure": "a calculated one from the Open Quantum Materials Database"}, "ground_state": {"method": "r²SCAN", "program": "dft", "energy_above_hull_meV_per_atom": 106, "magnetic_order": "none"}, "notes_on_the_results": {"notes": ["The gradients are for atoms at rest. Vzz is the tensor's principal value of largest size, in 10²¹ V/m², and η its asymmetry. C_Q is the size of eQVzz/h, for ⁶³Cu, which has spin 3/2 and Q = −220 mb (Stone, IAEA, INDC(NDS)-0833, 2021). A site's number counts its element's sites in the structure's order. None is given as a value, since a gradient at Cu didn't settle.", "At Cu1, Vzz = −0.33 at 51° to its shortest bond (to Cu) and η = 0.28, so ⁶³Cu has C_Q = 1.76 MHz and its NQR line at 0.890 MHz. A coarser mesh of k-points changes it by 22%.", "The gradient at Cu2 didn't settle, since its Vzz of about −0.27 changes by 0.08 on a coarser mesh of k-points.", "By Löwdin's projections, Cu1's d orbitals hold 9.82 electrons, and dxy + dx²−y² − (dxz + dyz)/2 − dz² is 0.00, with z along the axis of Vzz. These counts move charge from anions to cations, so they compare only between sites with like neighbours, and to about 0.03 electron. A positive imbalance makes Vzz more positive, but uneven p orbitals, which aren't counted, often outweigh it.", "Vzz at other sites: Ag +1.22.", "At another element's site that isn't called unsure, a coarser mesh of k-points may change the gradient by up to a quarter, or by 0.04 × 10²¹ V/m² where it is small.", "The remaining notes are on the crystal's structure and ground state.", "Another structure of this formula, one from OQMD in space group P4/nmm, lies 48 meV per atom below the crystal."]}, "run_times": {"this_property": ["r²SCAN single point with electric field gradients, 2 runs (4 atoms): 15 s (8,192 k-points) and 62 s (21,296 k-points) on 16 vCPUs.", "r²SCAN single point (4 atoms, 4,320 k-points): 22 s on 16 vCPUs (Intel Xeon).", "Together these used 26 vCPU-minutes."]}}